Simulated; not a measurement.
{"formula": "Sc5MnRh6", "space_group": "Immm", "property": "magnetocrystalline anisotropy and orbital moments", "method": {"name": "r²SCAN with spin–orbit coupling, in the projected form, by second variation, summed by tetrahedra", "program": "dft", "known_error": "On 20 ferromagnetic metals in our tests, given their measured structures and orders, it had the measured easy direction for 16 and the anisotropy constant within a factor of two for 10, but another order can reverse its sign. r²SCAN has no unique form for spins that can tilt. On 60 random magnets with small cells, in the DFT code but with smearing, older PAW data and coarser k-meshes, the spin–orbit part in its multicollinear form, which we trust less, differed from the projected form's by a median of 21%, and had the other sign for 6. In the projected form, second variation came within 10% of self-consistent runs for 56 of the 58 of those that had both."}, "notes": ["The anisotropy is for 0 K, and includes the dipolar energy. We haven't tested the orbital moments against measurements.", "An element's sites are numbered as they come in the structure.", "The remaining notes are on the crystal's structure and ground state.", "r²SCAN can give a metal moments that are too large, or that the real one lacks, and can choose the wrong order."], "caution": "Some of these results are doubtful; see the notes after them.", "values": {"anisotropy_constant_MJ_per_m3": 0.013, "anisotropy_energy_meV_per_magnetic_atom": 0.016, "easy_axis": "a", "hard_axis": "b", "direction_is_clear_of_the_k_point_error": false, "spin_magnetisation_T": 0.28, "orbital_moments_μB": {"spins along a": {"Mn": 0.012, "Rh1": 0.014, "Rh2": 0.009}, "spins along c": {"Mn": 0.013, "Rh1": 0.017, "Rh2": 0.008}}}, "structure": {"cell": {"a": 4.491, "b": 6.387, "c": 13.469}, "sites": [["Sc", "2a", 0, 0, 0], ["Sc", "4i", 0, 0, 0.3405], ["Sc", "4j", 0.5, 0, 0.1689], ["Mn", "2d", 0.5, 0, 0.5], ["Rh", "4h", 0, 0.2526, 0.5], ["Rh", "8l", 0, 0.25, 0.1663]], "relaxed_in": "r²SCAN", "starting_structure": "a calculated one from the Alexandria database"}, "ground_state": {"method": "r²SCAN", "program": "dft", "energy_above_hull_meV_per_atom": 3, "magnetic_order": "ferromagnetic"}, "notes_on_the_results": {"notes": ["Spin–orbit coupling is added to the collinear state by second variation. In r²SCAN the spin moments within atomic spheres are Sc1 −0.05, Sc2 −0.05, Sc3 −0.05, Mn 4.12, Rh1 0.24, Rh2 0.14 μB.", "The easiest direction comes out as a. Spins along c cost 0.0156 meV per magnetic atom more, and along b, the hardest, 0.1725. The barrier between the first two is K = 0.0129 MJ/m³, to within about 0.0159 from the k-points and how they are summed. K is too near its error, so which direction is easier isn't settled.", "In meV per magnetic atom, the energy along c less that along a is made of −0.0117 from spin–orbit coupling in second variation with smearing, −0.0049 from removing the smearing and +0.0322 from the dipolar fields between the atoms (without a sample's shape). Half the change in each element's spin–orbit energy is Sc +0.0035, Mn −0.0058, Rh −0.0138. That splits what two elements cause together equally between them, and would add up to the first part if second order were exact. Here the shares add up to −0.0160, which is far from it, so they are at best a rough guide to which element causes the anisotropy.", "Orbital moments are means over a site's atoms, projected on orthogonalised (Löwdin) atomic orbitals, in second variation, and positive where parallel to the atom's spin.", "The anisotropy field 2|K|/M would be 0.116 T and the hardness 0.46, but no field, magnetic hardness or energy product is given as a value, since K's sign isn't settled.", "The dipolar part is summed over the spin density of the run without spin–orbit coupling. It leaves out each atom's field on itself, taking an atom to be all the points that lie nearest to it. With touching spheres as the atoms, it would be +0.0321 meV per magnetic atom, in place of +0.0322.", "In its projected form, r²SCAN sees the spin density only along the direction that is being tested, so a tilt of the spins away from that direction has no exchange field.", "The finest k-mesh has 1,944 points. The directions' energies are summed on it by tetrahedra, which have no smearing but converge more slowly with the k-mesh. The density, the spin and orbital moments and the elements' shares have a Gaussian smearing of 0.1 eV. The PAW data and the cutoff, of 528 eV, are the defaults of the DFT code."]}, "run_times": {"this_property": ["r²SCAN single point (12 atoms, 243 k-points, spin-polarised): 48 s on 8 vCPUs (Intel Xeon).", "NumPy and SciPy, dipolar sum over the spin density: 6 s on 8 vCPUs (Intel Xeon).", "r²SCAN single point with force-theorem magnetic anisotropy, continued from the converged state (12 atoms, 243 k-points, 1,944-point k-mesh for the non-self-consistent bands, spin-polarised): 5.7 min on 8 vCPUs (Intel Xeon).", "Together these used 53 vCPU-minutes."]}}